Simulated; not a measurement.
{"formula": "BeSnAsP", "space_group": "I2_12_12_1", "property": "point defect", "of": {"defect": "O on As's site"}, "method": {"name": "r²SCAN supercell at one k-point, searched from several starting structures in PBEsol, corrected for its size, and set against HSE06's band edges", "program": "VASP 6.6.1, with our DFT code for the band edges and the permittivity, and pydefect 0.10.1 for the correction"}, "notes": ["Charges from +1 to −3 were calculated, in a supercell of 48 atoms whose images lie 10.3 Å apart. There, at one mean-value k-point, away from Γ, VASP relaxed 16 defect structures with PBEsol, and then, with r²SCAN, the best at each charge that the defect held. A relaxation stops, often at its first step in the second functional, once it is predicted to gain under 4 meV more in the first or 8 meV in the second, and that gain is counted. One that runs out of steps may have up to 50 meV left. The size correction (after Kumagai and Oba) uses a static permittivity of 12.4 to 12.6 by axis.", "O₂ is taken as no richer than at 1000 K and 1 bar, and all else is at 0 K."], "caution": "Some of these results are doubtful; see the notes after them.", "values": {"host_band_gap_eV": 1.38, "stable_charges": [1, 0, -1, -2], "transition_levels": [{"charges": "+1/0", "above_valence_band_eV": 0.17, "below_conduction_band_eV": 1.21}, {"charges": "0/-1", "above_valence_band_eV": 0.23, "below_conduction_band_eV": 1.15}, {"charges": "-1/-2", "above_valence_band_eV": 1.21, "below_conduction_band_eV": 0.17}], "formation_energy_with_fermi_level_at_valence_band_top_eV": {"+1": 3.51, "0": 3.68, "-1": 3.91, "-2": 5.12, "-3": 6.7}, "formation_energy_with_fermi_level_in_mid_gap_eV": 3.22, "growth_for_these_energies": {"favours_the_defect": "most", "chemical_potentials_from_elements_at_0_K_eV": {"O": -5.26, "As": -0.15}, "in_equilibrium_with": ["the phases into which the crystal would decompose, in its place", "solid BeSnAs₂ from the Materials Project", "solid SnAs (structure by analogy)", "solid BeO from the Materials Project"]}, "unpaired_electrons": {"+1": 0, "0": 1, "-1": 0, "-2": 1}, "capture_of_a_carrier": {"charge_before": 0, "captures": "electron", "zero_phonon_line_eV": 1.15, "relaxation_energy_eV": 0.39, "mean_phonon_energy_meV": 28, "huang_rhys_factor": 13.8, "classical_barrier_to_nonradiative_capture_eV": 0.37, "emission_peak_if_radiative_eV": 0.76, "emission_width_at_300_K_eV": 0.35}}, "structure": {"cell": {"a": 5.509, "b": 5.508, "c": 11.087}, "sites": [["Be", "4c", 0, 0.25, 0.1321], ["Sn", "4c", 0, 0.25, 0.6268], ["As", "4b", 0.25, 0.443, 0], ["P", "4a", 0.2026, 0, 0.25]], "relaxed_in": "r²SCAN", "starting_structure": "a calculated one from the Open Quantum Materials Database"}, "ground_state": {"method": "r²SCAN", "program": "our DFT code", "energy_above_hull_meV_per_atom": 8, "magnetic_order": "none"}, "notes_on_the_results": {"notes": ["Aligned by the mean electrostatic potential, HSE06's valence-band top lies 0.23 eV below r²SCAN's, and its conduction-band bottom 0.15 eV above r²SCAN's, whose gap is 0.99 eV with the supercell's settings. These values leave out spin–orbit coupling, which narrows the ground state's gap by 0.04 eV. Unless it is said below, a deep level stays put while those edges move, so its depth changes by that edge's shift.", "At a charge of +1, it has 2 Be at 1.71 to 1.74 Å and 2 Sn at 2.42 to 2.48 Å, where As had 2 Be at 2.27 Å and 2 Sn at 2.59 Å. At a charge of 0, with one unpaired electron and 46% of the atoms' spin on one Sn and one O, it has 2 Be at 1.61 Å and 1 Sn at 2.33 Å, where As had 2 Be at 2.27 Å and 2 Sn at 2.59 Å (of which 1 Sn is now 2.92 Å away), and lies 0.4 Å off the site. At a charge of −1, it has 2 Be at 1.56 Å and 1 Sn at 2.40 Å, where As had 2 Be at 2.27 Å and 2 Sn at 2.59 Å (of which 1 Sn is now 3.07 Å away), and lies 0.7 Å off the site. At a charge of −2, with one unpaired electron and 62% of the atoms' spin on two Sn and two P, it has 2 Be at 1.50 Å, where As had 2 Be at 2.27 Å and 2 Sn at 2.59 Å (of which 2 Sn are now 2.88 to 2.97 Å away), and lies 0.9 Å off the site.", "These energies put the crystal 8 meV per atom above its competing phases of other formulas, which is within the functional's error, so it is taken as level with them, which narrows the chemical potentials' range or fixes them.", "At a charge of 0 the defect can capture an electron from the conduction-band bottom, which frees 1.15 eV. The atoms then move, by 3.7 amu^½ Å in mass-weighted distance, and give 0.39 eV to phonons, so the emission peaks at 0.76 eV. Of that relaxation, 0.03 eV is the correction for the cell's size, mostly for the ions' polarisation beyond it. The motion and its forces are only those within the cell. By the forces that set off that motion, the phonons' mean energy is 28 meV, and so the Huang–Rhys factor is 14. That makes the band 0.24 eV wide at half its height in the cold, and 0.35 eV at 300 K. The two states' parabolas cross 0.37 eV up, which is the classical barrier to capture without light. Any error in HSE06's gap passes into these energies. Stiff modes rule the phonons' mean energy, so the Huang–Rhys factor is a lower bound. In our tests in GaN, this method's emission peaks were 0.15 to 0.9 eV too low.", "That near the conduction-band bottom, and at so high a charge, (−1/−2) may not lie in the gap at all, given the error of the correction for the cell's size.", "The size correction reaches 1.7 eV, so the energy at a charge of −3 is less sure. The level (+1/0) lies inside r²SCAN's own valence band, and would leave the gap if it moved with that edge to HSE06's. The charge 0 is stable by only 0.03 eV, which is within this method's error, so it may not be stable at all. Only the nearest neighbours are listed, so longer bonds may be left out.", "The remaining notes are on the crystal's structure and ground state.", "At its size, the gap in r²SCAN is typically 20 to 40% too narrow, by our tests, and can be under half the real one."], "on_the_method": {"known_error": "Twenty donors' levels were 0.15 eV from measured ones on average, but the seven deeper than 0.1 eV were 0.4 off and the worst 1.4; formation energies were 0.5 eV off for Schottky and Frenkel pairs, nearly all in halides, and a like calculation of neutral oxygen vacancies was 0.8 eV off."}}, "run_times": {"this_property": ["Our DFT code, r²SCAN single point (8 atoms, 48 k-points): 8 s on 4 vCPUs (AMD EPYC).", "Our DFT code, HSE06 single point with band energies (8 atoms, 5×5×5 k-mesh, bands at 4 k-points): 99 s on 16 vCPUs (AMD EPYC).", "Our DFT code, r²SCAN single point with band energies (8 atoms, 128 k-points, bands at 4 k-points): 10 s on 4 vCPUs (AMD EPYC).", "Our DFT code, r²SCAN DFPT Γ-point phonons, permittivity and Born charges with their ground state (8 atoms, 128 k-points, 432-point k-mesh for the density and further k-points of its own for the field's response): 3.2 min on 16 vCPUs (AMD EPYC).", "pydefect, finite-size charge corrections, 19 runs: 2 to 3 s each on 4 vCPUs (AMD EPYC), summing to 47 s.", "Its runs, timed or not, include those on the perfect crystal, and any on an element, but not those behind its hull of competing phases."]}}